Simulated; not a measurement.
{"formula": "Li3LaI6", "space_group": "C2", "property": "spin–orbit splittings at the band edges", "method": {"name": "r²SCAN with spin–orbit coupling", "program": "dft", "known_error": "In our tests on 11 semiconductors with no atom heavier than tellurium, r²SCAN's split-off energies were typically 5% under the measured ones (in Carrier and Wei, arXiv:cond-mat/0403409), while its gaps are usually too narrow, and its spin splittings have had only one test against measurement (Sakano et al., arXiv:1205.3005)."}, "notes": ["The bands, and so the gap, were made self-consistent with spin–orbit coupling, with no atom moved.", "Coordinates of k are in the reciprocal axes of the conventional cell.", "The remaining notes are on the crystal's structure and ground state.", "The gap of a halide in r²SCAN+rVV10 is typically 25 to 35% too narrow, by our tests.", "With spin–orbit coupling a gap in r²SCAN+rVV10 is usually too narrow, so it needn't be nearer the real one than the gap without."], "caution": "Some of these results are doubtful; see the notes after them.", "values": {"r²SCAN_gap_without_the_coupling_eV": 3.5, "r²SCAN_gap_with_the_coupling_eV": 3.14, "valence_top_at": "Γ", "conduction_bottom_at": "near k = (0.67, 0, −0.33)", "valence_spin_splitting_meV": 0, "valence_spin_splitting_coefficient_α_eV_Å": "under 0.05", "conduction_spin_splitting_meV": 3}, "structure": {"cell": {"a": 7.498, "b": 13.097, "c": 7.444, "beta": 109.73}, "sites": [["Li", "2a", 0, 0, 0], ["Li", "2a", 0, 0.3433, 0], ["Li", "2b", 0, 0.5095, 0.5], ["La", "2a", 0, 0.6691, 0], ["I", "4c", 0.2367, 0.1622, 0.2532], ["I", "4c", 0.2493, 0.4942, 0.2576], ["I", "4c", 0.2408, 0.3433, 0.7541]], "relaxed_in": "r²SCAN+rVV10", "starting_structure": "a calculated one, made by putting other elements into a structure from the Materials Project or the Crystallography Open Database and relaxing it with the learned potential PET-OMat"}, "ground_state": {"method": "r²SCAN+rVV10", "program": "dft", "energy_above_hull_meV_per_atom": 34, "magnetic_order": "none"}, "notes_on_the_results": {"notes": ["Without the coupling, the valence edge at Γ has three levels within 75 meV. With it, the second pair of levels there lies 40 meV lower than the first, and the third 447 meV lower. The closest fit to one threefold level has a split-off energy of 423 meV. That doesn't count as a value, since without the coupling another level lies only 227 meV beyond them, and may be among those pairs.", "Without the coupling, the conduction edge isn't a threefold level that lies clear of the other bands, so it gets no split-off energy.", "Spins at the valence edge: the band's two branches lie within 1 meV of each other. Near Γ they have no splitting that is linear in k, or one with a coefficient under 0.05 eV Å. The fit gives about 0.043, which is too small to be resolved here.", "Spins at the conduction edge: the band's two branches lie 3.2 meV apart. The edge is a valley away from the k-points at which time reversal makes them meet, so it has no linear coefficient."]}, "run_times": {"this_property": ["r²SCAN single point, 2 runs (10 atoms): 14 s (3×3×3 k-mesh) and 16 s (5×5×5 k-mesh) on 4 vCPUs.", "r²SCAN single point with band energies (10 atoms, 3×3×3 k-mesh, bands at 77 k-points): 19 s on 16 vCPUs (Intel Xeon).", "r²SCAN single point with band energies (10 atoms, 3×3×3 k-mesh, bands at 15 k-points): 25 s on 4 vCPUs (Intel Xeon).", "r²SCAN+SOC single point with band energies (10 atoms, 3×3×3 k-mesh, with a search for the band edges over many further k-points): 62 s on 16 vCPUs (Intel Xeon).", "Together these used 25 vCPU-minutes."]}}